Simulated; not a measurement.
{"material": "amorphous Zn₆₀Sn₂₃In₁₇ oxide", "nominal_atomic_percent": {"In": 7.34, "O": 56.8, "Sn": 9.94, "Zn": 25.92}, "how_its_cells_were_made": "The learned potential PET-MAD-S 1.6 cooled 6 melts of about 101 atoms (starting temperature 3300 to 4000 K) at 74 to 88 K/ps, with its pressure corrected to DFT's, to 45% of their starting temperature, and then to 300 K in a few ps. VASP, in r²SCAN+rVV10 without spin, then relaxed each glass's atoms and volume at 0 K. Springs kept the hot anions from pairing. So fast a quench leaves more disorder than a real glass has, and the composition may really crystallise or unmix.", "cell": "Number 2 of 6. One cell's values scatter about the glass's.", "atoms_in_the_cell": {"In": 6, "O": 55, "Sn": 10, "Zn": 26}, "structure": {"method": "A learned potential's quench, last relaxed in r²SCAN+rVV10 by our DFT code.", "cubic_cell_side_angstrom": 10.598, "positions_angstrom": {"In": [[5.9, 5.6, 10.52], [0.83, 6.45, 2.56], [10.17, 2.62, 4.88], [9.32, 10.47, 0.37], [5.96, 9.1, 0.39], [7.71, 0.97, 2.95]], "O": [[5.84, 1.82, 10.03], [4.87, 4.16, 0.85], [9.41, 6.89, 2.54], [8.37, 1.35, 4.87], [9.75, 8.43, 10.22], [10.12, 0.79, 9.33], [3.67, 5.15, 5.76], [0.99, 3.21, 0.83], [3.33, 1.98, 0.33], [5.68, 3.05, 5.59], [4.34, 8.34, 1.7], [6.78, 9.46, 4.05], [5.12, 0.27, 7.7], [9.58, 3.79, 9.06], [5.59, 7.58, 6.56], [6.51, 2.65, 2.69], [2.71, 4.96, 9.81], [7.95, 6.88, 4.81], [5.33, 7.44, 9.78], [3.15, 10.57, 2.78], [7.49, 2.12, 7.73], [4.02, 2.82, 7.98], [3.7, 2.93, 2.77], [1.47, 4.14, 7.19], [2.69, 1.56, 5.58], [2.96, 6.77, 7.82], [4.04, 9.92, 10.21], [5.74, 5.4, 3.39], [7.26, 7.78, 1.49], [1.96, 8.32, 10.01], [7.75, 5.01, 0.74], [10.46, 1.49, 6.61], [10.48, 9.31, 7.47], [7.89, 6.79, 9.19], [0.98, 10.56, 0.71], [1.37, 8.45, 2.49], [8.96, 9.92, 2.36], [0.07, 5.92, 0.52], [7.82, 9.58, 7.09], [9.1, 3.97, 3.26], [4.42, 7.71, 4.21], [2.15, 8.58, 5.82], [0.54, 6.28, 4.75], [9.09, 4.1, 6.04], [1.17, 3.64, 3.94], [5.84, 0.17, 1.89], [4.66, 10.37, 5.2], [2.67, 5.67, 2.07], [9.84, 9.06, 4.72], [8.86, 1.85, 1.22], [0.41, 1.22, 3.42], [9.96, 6.81, 7.4], [7.55, 9.82, 9.81], [5.48, 5.0, 8.48], [2.11, 0.88, 8.63]], "Sn": [[8.26, 8.28, 3.4], [4.03, 1.1, 9.19], [4.81, 9.56, 3.37], [0.32, 7.89, 5.99], [3.37, 4.77, 7.86], [2.82, 3.96, 1.01], [8.86, 6.79, 0.55], [8.87, 8.4, 8.4], [5.14, 2.12, 1.37], [2.56, 9.41, 1.14]], "Zn": [[8.85, 3.43, 0.11], [3.62, 7.24, 5.99], [4.7, 3.93, 4.23], [1.65, 2.13, 7.15], [2.29, 1.85, 3.6], [7.51, 2.87, 5.88], [7.31, 4.43, 2.68], [1.45, 6.44, 9.92], [0.31, 9.96, 3.09], [6.28, 6.77, 8.06], [0.96, 9.88, 9.03], [1.83, 4.77, 5.27], [1.09, 1.67, 10.31], [4.64, 1.58, 6.17], [9.21, 5.44, 4.59], [6.95, 0.43, 8.46], [10.4, 2.81, 2.25], [6.04, 3.16, 8.38], [4.27, 6.55, 2.66], [6.05, 6.64, 4.88], [6.08, 9.44, 6.18], [2.68, 10.3, 5.54], [3.65, 8.06, 9.1], [10.09, 4.87, 7.61], [9.42, 2.12, 8.14], [9.28, 10.56, 6.05]]}}, "density": {"method": "The volume that VASP's r²SCAN+rVV10 gave after the learned potential's quench.", "known_error": "It was 4% from the measured density (root mean square) in 45 oxide glasses and dense films.", "g_per_cm3": 6.22}, "thermal_conductivity": {"method": "Calculated by the harmonic theory of Allen and Feldman, in r²SCAN+rVV10 without spin, by our plane-wave PAW DFT code. That relaxed the cell's atoms again at its volume, to 0.003 eV/Å, and found its force constants by perturbation theory, at 500 eV and Γ. They were interpolated to 4×4×4 wavevectors, with the long-ranged forces of the Born charges. A mode's diffusivity sums its couplings to the others by the heat flux, and we gave that sum's delta function a Gaussian's standard deviation of 1 meV, which is four spacings of the lower half of the modes. The modes have Bose–Einstein statistics, and the structure is frozen at every temperature. Anharmonicity, the long free paths of sound waves, any electrons' heat and a film's interfaces are left out.", "known_error": "It usually reads low, and it failed its check on films. For about 55 bulk oxide glasses at room temperature, it gave a median 0.8 of the measured value, and 0.65 to 1.1 for eight in ten. About a quarter of those were measured as diffusivities, which we multiplied by our own heat capacities. For 19 oxide and nitride films the median was 0.8 too, but that range was 0.5 to 1.6, and it predicted the changes between one laboratory's films no better than assuming none. In–Zn and In–Ga–Zn oxides read 0.45 to 0.75, and no oxide of Hf or Zr could be checked. Other temperatures are nearly unchecked, and the cold values can be much lower still, as Si₃N₄'s was at 100 K.", "at_300_k_w_per_m_k": 0.804, "along_x_y_and_z_at_300_k_w_per_m_k": [0.81, 0.804, 0.798], "by_temperature_w_per_m_k": {"100 K": 0.457, "150 K": 0.597, "200 K": 0.693, "250 K": 0.759, "300 K": 0.804, "400 K": 0.859, "500 K": 0.888, "600 K": 0.905}}, "dielectric_response": {"method": "Perturbation theory in r²SCAN+rVV10 by our DFT code, on a shifted 2×2×2 mesh, with the ions' part from the harmonic modes at Γ. One soft mode can dominate that part in a cell.", "known_error": "These weren't themselves checked against measurements. In 356 oxide cells both constants were a median 2% above those of a method in VASP, whose static constant erred by about 25% against measured oxides. That one was 1.6 to 1.8 times too high for five of nine films with much La or Zr, and only 0.4 to 0.6 of the four highest measured constants, those of Nb₂O₅, SrTa₂O₆, LaLuO₃ and a bismuth borate.", "electronic_dielectric_constant": 4.41, "static_dielectric_constant": 16.5, "mean_born_charges_e": {"In": 3.24, "O": -2.09, "Sn": 3.98, "Zn": 2.15}}, "run_times": ["r²SCAN+rVV10 relaxation, perturbation theory with a field and Allen–Feldman sums in our DFT code (97 atoms): 572 s on 16 vCPUs (AMD EPYC)."]}